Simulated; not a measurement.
{"formula": "Sn7GeO16", "space_group": "Immm", "property": "point defect", "of": {"defect": "O vacancy", "site": ["O", "8l", 0, 0.1872, 0.3849]}, "method": {"name": "HSE06 supercell at one k-point, with the atoms held where r²SCAN left them after a search in PBEsol, and corrected for its size", "program": "VASP 6.6.1, with our DFT code for the band gap and the permittivities, and pydefect 0.10.1 for the correction", "known_error": "Seven anion vacancies' levels were 0.5 eV from measured ones on average."}, "notes": ["The remaining notes are on the crystal's structure and ground state.", "The gap of an oxide of Zn, Cd, In or tetravalent Sn in r²SCAN is often half the real one."], "caution": "Some of these results are doubtful; see the notes after them.", "structure": {"cell": {"a": 6.671, "b": 6.682, "c": 12.634}, "sites": [["Sn", "2a", 0, 0, 0], ["Sn", "4i", 0, 0, 0.2544], ["Sn", "4j", 0.5, 0, 0.1233], ["Sn", "4j", 0.5, 0, 0.3765], ["Ge", "2c", 0.5, 0.5, 0], ["O", "4e", 0.3035, 0, 0], ["O", "4f", 0.2051, 0.5, 0], ["O", "8l", 0, 0.1872, 0.3849], ["O", "8l", 0, 0.1944, 0.1268], ["O", "8m", 0.3064, 0, 0.2491]], "relaxed_in": "r²SCAN", "starting_structure": "an ordered model of a disordered alloy, made by putting other elements into a structure from the Materials Project or the Crystallography Open Database and relaxing it with the learned potential PET-OMat"}, "values": {"host_band_gap_eV": 2.84, "stable_charges": null, "transition_levels": [{"charges": "+2/0", "above_valence_band_eV": null, "below_conduction_band_eV": null}]}, "ground_state": {"method": "r²SCAN", "program": "our DFT code", "energy_above_hull_meV_per_atom": 20, "magnetic_order": "none"}, "notes_on_the_results": {"notes": ["Charges from +2 to 0 were calculated, in a supercell of 120 atoms whose images lie 12.3 Å apart. There, at one mean-value k-point, away from Γ, VASP relaxed nine defect structures with PBEsol, and then, with r²SCAN, the best at each charge that the defect held. A relaxation stops, often at its first step in the second functional, once it is predicted to gain under 4 meV more in the first or 8 meV in the second, and that gain is counted. One that runs out of steps may have up to 50 meV left. The size correction (after Kumagai and Oba) uses a static permittivity of 9.9 to 13.1 by axis. Of three sites it is on the one that is lowest at a charge of +2, by 0.42 and 0.50 eV in PBEsol. Its other charges were started only there, and on another site its levels may differ. Of the five sites that O has, only three were calculated.", "VASP then ran HSE06 on two of the defect's structures and on the perfect cell, with the atoms held. Those are the states that were stable in r²SCAN or might become so, and the hybrid hasn't tested any other charge. The valence-band top is the perfect cell's highest level, moved by r²SCAN's step from its k-point to the true top, and the gap of 2.8 eV is HSE06's by our DFT code. These values leave out spin–orbit coupling, which hardly changes the ground state's gap.", "As the Fermi level rises through the gap, the defect's charge seems to go from +2 to 0. (+2/0) isn't settled: at a charge of +1, the search for a trapped electron found only one that has at most a quarter of its orbital on any one atom, and whose depth this method can't give. Such a carrier can still be a small polaron that one atom shares with its neighbours. By r²SCAN or r²SCAN+rVV10, with the self-interaction taken out, most that we examined had over two thirds of their orbital on seven atoms. Whatever that state's energy, the charges +2 and 0 cross 2.56 eV above the valence-band top and 0.27 eV below the conduction-band bottom. The charge of 0 may not be stable at all, since the state at a charge of +1 may lie lower. No negative state was found to be stable in the gap.", "Counting from the valence-band top, the study from r²SCAN's energies, in the same gap, has (+2/0) unsettled at 2.46 eV. Not all of that study's levels are settled.", "At a charge of +2, its nearest Ge (at first 1.92 Å away) moves about 0.3 Å outwards, and its 2 nearest Sn (at first 2.08 Å away) move about 0.25 Å outwards. At a charge of 0, its nearest Ge (at first 1.92 Å away) moves about 0.15 Å outwards, and its 2 nearest Sn (at first 2.08 Å away) move about 0.1 Å inwards.", "No run was made at a negative charge, since the search stops where PBEsol shows no level of the defect's own for more electrons, so such a state isn't ruled out.", "The study in r²SCAN has these doubts, which the hybrid hasn't tested. A separate search, for the crystal's neutral vacancies, which our DFT code relaxed from a learned potential's guesses, found this defect lower, with a formation energy at the valence-band top of 1.31 eV at a charge of 0, though perhaps on another site. So a stable charge or a level may be missing or wrong here.", "HSE06 often makes so wide a gap too narrow, by a few tenths of an eV or, in the widest, by over 2 eV, so levels may lie further from one edge or both than is given, and one just inside the true gap may be missed."]}, "run_times": {"this_property": ["Our DFT code, r²SCAN single point (24 atoms, 32 k-points): 11 s on 4 vCPUs (AMD EPYC).", "Our DFT code, HSE06 single point (24 atoms, 32 k-points): 51 s on 16 vCPUs (AMD EPYC).", "Our DFT code, r²SCAN single point with band energies (24 atoms, 75 k-points, bands at 4 k-points): 14 s on 4 vCPUs (AMD EPYC).", "Our DFT code, r²SCAN DFPT Γ-point phonons, permittivity and Born charges with their ground state (24 atoms, 72 k-points, further k-points of its own for the field's response): 2.2 min on 16 vCPUs (AMD EPYC).", "pydefect, finite-size charge corrections, 13 runs: 2 to 4 s each on 4 vCPUs (AMD EPYC), summing to 33 s.", "Its runs, timed or not, include those on the perfect crystal, and the semilocal search for the defect's structures."]}}